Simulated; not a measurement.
{"formula": "Mg2Si5N8", "space_group": "Cc", "property": "Raman spectrum", "method": {"name": "harmonic modes at Γ, from force constants, Born charges and Raman tensors by perturbation theory in r²SCAN, with Placzek's formula for a powder's areas at 532 nm and 300 K, off resonance", "program": "The DFT code, with our own scripts for the modes, their symmetries and their areas", "known_error": "In our tests on 40 insulators, half of 110 measured Raman lines were met within 1.4%, and nine in ten within 7%; the line of largest area was the one that is measured strongest in 8 of 10 crystals (whose spectra we took from memory), and no efficiency was set against a measured one."}, "notes": ["Strongest means of largest area. Widths aren't calculated, and a narrow line may stand taller.", "Only a few kinds of bond are examined in naming a mode's motion, so it may also stretch others.", "The remaining notes are on the crystal's structure and ground state.", "The gap in r²SCAN is typically 20 to 30% too narrow, by our tests."], "structure": {"cell": {"a": 14.104, "b": 5.356, "c": 9.542, "beta": 110.98}, "sites": [["Mg", "4a", 0, 0.2368, 0], ["Mg", "4a", 0.0514, 0.2595, 0.6291], ["Si", "4a", 0.0288, 0.2249, 0.3183], ["Si", "4a", 0.2192, 0.0047, 0.0171], ["Si", "4a", 0.2253, 0.3119, 0.271], ["Si", "4a", 0.3319, 0.1856, 0.823], ["Si", "4a", 0.3348, 0.4938, 0.5812], ["N", "4a", 0.0937, 0.0455, 0.4749], ["N", "4a", 0.1007, 0.3964, 0.2335], ["N", "4a", 0.2461, 0.0152, 0.3549], ["N", "4a", 0.2585, 0.2783, 0.1142], ["N", "4a", 0.2898, 0.2257, 0.6319], ["N", "4a", 0.3165, 0.4858, 0.891], ["N", "4a", 0.4561, 0.0886, 0.8958], ["N", "4a", 0.4628, 0.4819, 0.6742]], "relaxed_in": "r²SCAN", "starting_structure": "a calculated one from the Open Quantum Materials Database"}, "values": {"lines_allowed_by_symmetry": 87, "strongest_line_cm-1": 164, "strongest_line_percent_of_area": 28, "strongest_line_efficiency_1e-9_per_cm_per_sr": 40, "total_efficiency_1e-9_per_cm_per_sr": 150, "lines": [{"frequency_cm-1": 86, "symmetry": "A″", "area_percent_of_strongest": "<1", "kinetic_energy_and_motion": "Mg 41%, N 41%, Si 18%"}, {"frequency_cm-1": 136, "symmetry": "A′", "area_percent_of_strongest": 2, "kinetic_energy_and_motion": "Mg 73%, N 16%"}, {"frequency_cm-1": 156, "symmetry": "A″", "area_percent_of_strongest": 7, "kinetic_energy_and_motion": "N 44%, Si 36%, Mg 20%"}, {"frequency_cm-1": 164, "symmetry": "A′", "area_percent_of_strongest": 100, "kinetic_energy_and_motion": "Mg 68%, N 21%"}, {"frequency_cm-1": 173, "symmetry": "A″", "area_percent_of_strongest": 13, "kinetic_energy_and_motion": "Mg 85%"}, {"frequency_cm-1": 177, "symmetry": "A′", "area_percent_of_strongest": 11, "kinetic_energy_and_motion": "N 57%, Mg 34%"}, {"frequency_cm-1": 205, "symmetry": "A″", "area_percent_of_strongest": 1, "kinetic_energy_and_motion": "Mg 43%, N 41%, Si 17%"}, {"frequency_cm-1": 208, "symmetry": "A′", "area_percent_of_strongest": 9, "kinetic_energy_and_motion": "N 45%, Si 43%"}, {"frequency_cm-1": 220, "symmetry": "A′", "area_percent_of_strongest": 6, "kinetic_energy_and_motion": "N 40%, Si 33%, Mg 26%"}, {"frequency_cm-1": 221, "symmetry": "A″", "area_percent_of_strongest": 2, "kinetic_energy_and_motion": "Mg 57%, N 23%, Si 20%"}, {"frequency_cm-1": 238, "symmetry": "A″", "area_percent_of_strongest": 3, "kinetic_energy_and_motion": "Mg 46%, N 29%, Si 24%"}, {"frequency_cm-1": 245, "symmetry": "A′", "area_percent_of_strongest": 10, "kinetic_energy_and_motion": "Mg 56%, N 29%"}, {"frequency_cm-1": 260, "symmetry": "A′", "area_percent_of_strongest": 10, "kinetic_energy_and_motion": "Mg 56%, N 23%, Si 21%"}, {"frequency_cm-1": 273, "symmetry": "A″", "area_percent_of_strongest": 2, "kinetic_energy_and_motion": "N 52%, Mg 25%, Si 23%"}, {"frequency_cm-1": 283, "symmetry": "A″", "area_percent_of_strongest": "<1", "kinetic_energy_and_motion": "N 42%, Si 36%, Mg 21%"}, {"frequency_cm-1": 292, "symmetry": "A′", "area_percent_of_strongest": 3, "kinetic_energy_and_motion": "Si 42%, N 32%, Mg 26%"}, {"frequency_cm-1": 298, "symmetry": "A′", "area_percent_of_strongest": "<1", "kinetic_energy_and_motion": "N 45%, Si 29%, Mg 26%"}, {"frequency_cm-1": 301, "symmetry": "A″", "area_percent_of_strongest": "<1", "kinetic_energy_and_motion": "Mg 39%, N 31%, Si 30%"}, {"frequency_cm-1": 314, "symmetry": "A′", "area_percent_of_strongest": 5, "kinetic_energy_and_motion": "Si 52%, N 38%"}, {"frequency_cm-1": 320, "symmetry": "A″", "area_percent_of_strongest": "<1", "kinetic_energy_and_motion": "N 40%, Si 35%, Mg 25%"}, {"frequency_cm-1": 324, "symmetry": "A″", "area_percent_of_strongest": "<1", "kinetic_energy_and_motion": "Si 50%, N 39%"}, {"frequency_cm-1": 339, "symmetry": "A″", "area_percent_of_strongest": "<1", "kinetic_energy_and_motion": "Si 63%, N 31%"}, {"frequency_cm-1": 344, "symmetry": "A′", "area_percent_of_strongest": 7, "kinetic_energy_and_motion": "N 63%, Si 20%, Mg 18%"}, {"frequency_cm-1": 354, "symmetry": "A′", "area_percent_of_strongest": 6, "kinetic_energy_and_motion": "N 51%, Mg 34%, Si 15%"}, {"frequency_cm-1": 366, "symmetry": "A″", "area_percent_of_strongest": 4, "kinetic_energy_and_motion": "N 70%, Si 28%"}, {"frequency_cm-1": 368, "symmetry": "A′", "area_percent_of_strongest": 6, "kinetic_energy_and_motion": "Si 51%, N 33%, Mg 16%"}, {"frequency_cm-1": 383, "symmetry": "A″", "area_percent_of_strongest": "<1", "kinetic_energy_and_motion": "N 45%, Si 28%, Mg 27%"}, {"frequency_cm-1": 389, "symmetry": "A′", "area_percent_of_strongest": 3, "kinetic_energy_and_motion": "N 54%, Si 31%, Mg 15%"}, {"frequency_cm-1": 398, "symmetry": "A″", "area_percent_of_strongest": "<1", "kinetic_energy_and_motion": "N 56%, Si 34%"}, {"frequency_cm-1": 412, "symmetry": "A″", "area_percent_of_strongest": "<1", "kinetic_energy_and_motion": "Mg 56%, N 27%, Si 18%"}, {"frequency_cm-1": 417, "symmetry": "A′", "area_percent_of_strongest": 4, "kinetic_energy_and_motion": "N 58%, Si 38%"}, {"frequency_cm-1": 419, "symmetry": "A″", "area_percent_of_strongest": 2, "kinetic_energy_and_motion": "N 52%, Si 41%"}, {"frequency_cm-1": 432, "symmetry": "A′", "area_percent_of_strongest": 4, "kinetic_energy_and_motion": "N 44%, Si 41%, Mg 15%"}, {"frequency_cm-1": 435, "symmetry": "A″", "area_percent_of_strongest": 1, "kinetic_energy_and_motion": "Si 49%, N 38%"}, {"frequency_cm-1": 441, "symmetry": "A′", "area_percent_of_strongest": 2, "kinetic_energy_and_motion": "Si 56%, N 37%"}, {"frequency_cm-1": 457, "symmetry": "A′", "area_percent_of_strongest": 2, "kinetic_energy_and_motion": "N 53%, Si 33%"}, {"frequency_cm-1": 458, "symmetry": "A″", "area_percent_of_strongest": "<1", "kinetic_energy_and_motion": "N 50%, Si 47%"}, {"frequency_cm-1": 469, "symmetry": "A′", "area_percent_of_strongest": 4, "kinetic_energy_and_motion": "N 62%, Si 37%"}, {"frequency_cm-1": 471, "symmetry": "A″", "area_percent_of_strongest": 1, "kinetic_energy_and_motion": "N 58%, Si 40%"}, {"frequency_cm-1": 474, "symmetry": "A″", "area_percent_of_strongest": 1, "kinetic_energy_and_motion": "Si 51%, N 45%"}, {"frequency_cm-1": 489, "symmetry": "A′", "area_percent_of_strongest": 14, "kinetic_energy_and_motion": "Si 42%, N 40%, Mg 18%"}, {"frequency_cm-1": 498, "symmetry": "A″", "area_percent_of_strongest": 2, "kinetic_energy_and_motion": "N 56%, Si 30%"}, {"frequency_cm-1": 499, "symmetry": "A′", "area_percent_of_strongest": 4, "kinetic_energy_and_motion": "N 54%, Si 43%"}, {"frequency_cm-1": 519, "symmetry": "A′", "area_percent_of_strongest": "<1", "kinetic_energy_and_motion": "N 55%, Si 35%"}, {"frequency_cm-1": 536, "symmetry": "A″", "area_percent_of_strongest": 2, "kinetic_energy_and_motion": "N 50%, Si 46%"}, {"frequency_cm-1": 543, "symmetry": "A′", "area_percent_of_strongest": 3, "kinetic_energy_and_motion": "N 50%, Si 37%"}, {"frequency_cm-1": 557, "symmetry": "A″", "area_percent_of_strongest": "<1", "kinetic_energy_and_motion": "Si 49%, N 46%"}, {"frequency_cm-1": 563, "symmetry": "A″", "area_percent_of_strongest": "<1", "kinetic_energy_and_motion": "N 60%, Si 35%"}, {"frequency_cm-1": 585, "symmetry": "A″", "area_percent_of_strongest": 1, "kinetic_energy_and_motion": "Si 52%, N 39%"}, {"frequency_cm-1": 596, "symmetry": "A′", "area_percent_of_strongest": "<1", "kinetic_energy_and_motion": "Si 48%, N 45%"}, {"frequency_cm-1": 621, "symmetry": "A′", "area_percent_of_strongest": 2, "kinetic_energy_and_motion": "Si 62%, N 36%"}, {"frequency_cm-1": 644, "symmetry": "A″", "area_percent_of_strongest": "<1", "kinetic_energy_and_motion": "Si 71%, N 28%"}, {"frequency_cm-1": 672, "symmetry": "A′", "area_percent_of_strongest": 16, "kinetic_energy_and_motion": "Si 63%, N 36%"}, {"frequency_cm-1": 688, "symmetry": "A″", "area_percent_of_strongest": "<1", "kinetic_energy_and_motion": "N 52%, Si 47%"}, {"frequency_cm-1": 693, "symmetry": "A′", "area_percent_of_strongest": 5, "kinetic_energy_and_motion": "Si 78%, N 22%"}, {"frequency_cm-1": 699, "symmetry": "A″", "area_percent_of_strongest": 1, "kinetic_energy_and_motion": "Si 53%, N 46%"}, {"frequency_cm-1": 722, "symmetry": "A′", "area_percent_of_strongest": 5, "kinetic_energy_and_motion": "N 61%, Si 38%"}, {"frequency_cm-1": 733, "symmetry": "A″", "area_percent_of_strongest": 1, "kinetic_energy_and_motion": "N 57%, Si 42%; stretches Si–N"}, {"frequency_cm-1": 735, "symmetry": "A′", "area_percent_of_strongest": 5, "kinetic_energy_and_motion": "Si 55%, N 45%; stretches Si–N"}, {"frequency_cm-1": 753, "symmetry": "A′", "area_percent_of_strongest": 3, "kinetic_energy_and_motion": "N 55%, Si 45%; stretches Si–N"}, {"frequency_cm-1": 759, "symmetry": "A″", "area_percent_of_strongest": 2, "kinetic_energy_and_motion": "N 62%, Si 37%; stretches Si–N"}, {"frequency_cm-1": 772, "symmetry": "A′", "area_percent_of_strongest": 5, "kinetic_energy_and_motion": "N 58%, Si 42%; stretches Si–N"}, {"frequency_cm-1": 810, "symmetry": "A″", "area_percent_of_strongest": 4, "kinetic_energy_and_motion": "N 63%, Si 37%; stretches Si–N"}, {"frequency_cm-1": 819, "symmetry": "A′", "area_percent_of_strongest": 3, "kinetic_energy_and_motion": "N 76%, Si 24%; stretches Si–N"}, {"frequency_cm-1": 838, "symmetry": "A″", "area_percent_of_strongest": "<1", "kinetic_energy_and_motion": "N 73%, Si 27%; stretches Si–N"}, {"frequency_cm-1": 855, "symmetry": "A′", "area_percent_of_strongest": 2, "kinetic_energy_and_motion": "N 77%, Si 23%; stretches Si–N"}, {"frequency_cm-1": 863, "symmetry": "A″", "area_percent_of_strongest": 2, "kinetic_energy_and_motion": "N 77%, Si 23%; stretches Si–N"}, {"frequency_cm-1": 865, "symmetry": "A′", "area_percent_of_strongest": "<1", "kinetic_energy_and_motion": "N 77%, Si 23%; stretches Si–N"}, {"frequency_cm-1": 882, "symmetry": "A′", "area_percent_of_strongest": 2, "kinetic_energy_and_motion": "N 80%, Si 20%; stretches Si–N"}, {"frequency_cm-1": 886, "symmetry": "A″", "area_percent_of_strongest": "<1", "kinetic_energy_and_motion": "N 78%, Si 22%; stretches Si–N"}, {"frequency_cm-1": 898, "symmetry": "A″", "area_percent_of_strongest": "<1", "kinetic_energy_and_motion": "N 76%, Si 24%; stretches Si–N"}, {"frequency_cm-1": 902, "symmetry": "A′", "area_percent_of_strongest": 4, "kinetic_energy_and_motion": "N 79%, Si 21%; stretches Si–N"}, {"frequency_cm-1": 912, "symmetry": "A′", "area_percent_of_strongest": 2, "kinetic_energy_and_motion": "N 77%, Si 23%; stretches Si–N"}, {"frequency_cm-1": 920, "symmetry": "A″", "area_percent_of_strongest": "<1", "kinetic_energy_and_motion": "N 80%, Si 19%; stretches Si–N"}, {"frequency_cm-1": 933, "symmetry": "A″", "area_percent_of_strongest": "<1", "kinetic_energy_and_motion": "N 75%, Si 24%; stretches Si–N"}, {"frequency_cm-1": 936, "symmetry": "A′", "area_percent_of_strongest": "<1", "kinetic_energy_and_motion": "N 88%; stretches Si–N"}, {"frequency_cm-1": 962, "symmetry": "A″", "area_percent_of_strongest": 1, "kinetic_energy_and_motion": "N 79%, Si 21%; stretches Si–N"}, {"frequency_cm-1": 965, "symmetry": "A′", "area_percent_of_strongest": 1, "kinetic_energy_and_motion": "N 80%, Si 20%; stretches Si–N"}, {"frequency_cm-1": 973, "symmetry": "A′", "area_percent_of_strongest": "<1", "kinetic_energy_and_motion": "N 84%, Si 16%; stretches Si–N"}, {"frequency_cm-1": 975, "symmetry": "A″", "area_percent_of_strongest": "<1", "kinetic_energy_and_motion": "N 81%, Si 19%; stretches Si–N"}, {"frequency_cm-1": 1000, "symmetry": "A′", "area_percent_of_strongest": "<1", "kinetic_energy_and_motion": "N 87%; stretches Si–N"}, {"frequency_cm-1": 1010, "symmetry": "A″", "area_percent_of_strongest": "<1", "kinetic_energy_and_motion": "N 84%, Si 16%; stretches Si–N"}, {"frequency_cm-1": 1036, "symmetry": "A″", "area_percent_of_strongest": 3, "kinetic_energy_and_motion": "N 79%, Si 21%; stretches Si–N"}, {"frequency_cm-1": 1046, "symmetry": "A′", "area_percent_of_strongest": 19, "kinetic_energy_and_motion": "N 77%, Si 23%; stretches Si–N"}, {"frequency_cm-1": 1058, "symmetry": "A″", "area_percent_of_strongest": "<1", "kinetic_energy_and_motion": "N 75%, Si 25%; stretches Si–N"}, {"frequency_cm-1": 1071, "symmetry": "A″", "area_percent_of_strongest": "<1", "kinetic_energy_and_motion": "N 84%, Si 16%; stretches Si–N"}, {"frequency_cm-1": 1073, "symmetry": "A′", "area_percent_of_strongest": 2, "kinetic_energy_and_motion": "N 88%; stretches Si–N"}], "optical_modes_by_where_symmetry_allows_them": {"Raman and infrared": "43A′ + 44A″"}, "mean_electronic_permittivity": 3.9}, "ground_state": {"method": "r²SCAN", "program": "dft", "energy_above_hull_meV_per_atom": 56, "magnetic_order": "none"}, "notes_on_the_results": {"notes": ["In the vibration at 164 cm⁻¹, with the largest move of an atom taken as 0.1 Å, the first-order changes of length include −0.01 to +0.09 Å for Mg–N (2.08 to 2.33 Å long, and changing most at 2.30).", "For the three strongest lines, the sites with at least 15% of the kinetic energy are: Mg2 (45%) and Mg1 (23%) in the A′ line at 164 cm⁻¹; N1 (37%) and N8 (23%) in the A′ line at 1046 cm⁻¹; Si2 (20%), Si5 (19%), N8 (16%) and Si4 (16%) in the A′ line at 672 cm⁻¹. An element's sites are numbered in the structure's order.", "Polar modes are given at their transverse frequencies, with only the Raman area that is scattered within about 15 cm⁻¹ of those. Their longitudinal and oblique waves scatter at other frequencies, up to 1124 cm⁻¹, and are left out of the lines, the total and the shares.", "A separate calculation of its harmonic spectrum, by frozen waves, found no imaginary mode at its own wavevectors."]}, "run_times": {"this_property": ["r²SCAN DFPT Γ-point phonons, permittivity and Born charges with their ground state (30 atoms, 30 k-points, further k-points of its own for the field's response): 1.7 min on 16 vCPUs (AMD EPYC).", "r²SCAN DFPT Raman tensors and χ⁽²⁾ with their ground state (30 atoms, 18 k-points, 48-point k-mesh for the density and further k-points of its own for the field's response): 1.8 min on 16 vCPUs (AMD EPYC).", "Together these used 56 vCPU-minutes."]}}